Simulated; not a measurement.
{"formula": "CuInTe2", "space_group": "I-42d", "property": "point defect", "of": {"defect": "Te on In's site"}, "method": {"name": "HSE06 supercell at one k-point, with the atoms held where r²SCAN+rVV10 left them after a search in PBEsol, and corrected for its size", "program": "VASP 6.6.1, with our DFT code for the band gap and the permittivities, our DFT code for the step to the valence-band top, and pydefect 0.10.1 for the correction", "known_error": "This sort of defect wasn't checked systematically, but donors' levels deeper than 0.1 eV were 0.3 eV from measured ones on average, and anion vacancies' 0.5 eV. Any check of this hybrid's levels against measurement, here or in the notes, used r²SCAN's step from the supercell's highest filled level to the valence-band top. None was repeated with the hybrid's own step, which is used here. That step is calculated in our DFT code, and is taken to be the same in VASP."}, "notes": ["Only the nearest neighbours are listed, so longer bonds may be left out.", "The remaining notes are on the crystal's structure and ground state.", "The ground state's two gaps alone don't show whether spin–orbit coupling has inverted the bands.", "r²SCAN+rVV10 puts Cu's and Ag's filled d levels too high, so such a compound's gap is typically 0.6 to 1.1 eV too narrow, and can close.", "With spin–orbit coupling a gap in r²SCAN+rVV10 is usually too narrow, unless the bands are inverted, so it needn't be nearer the real one than the gap without."], "caution": "Some of these results are doubtful; see the notes after them.", "values": {"host_band_gap_eV": 1.02, "stable_charges": [1, 0, -1], "transition_levels": [{"charges": "+1/0", "above_valence_band_eV": 0.23, "below_conduction_band_eV": 0.8}, {"charges": "0/-1", "above_valence_band_eV": 0.52, "below_conduction_band_eV": 0.5}]}, "structure": {"cell": {"a": 6.197, "c": 12.416}, "sites": [["Cu", "4a", 0, 0, 0], ["In", "4b", 0, 0, 0.5], ["Te", "8d", 0.2157, 0.25, 0.125]], "relaxed_in": "r²SCAN+rVV10", "starting_structure": "a measured one from the Crystallography Open Database"}, "ground_state": {"method": "r²SCAN+rVV10", "program": "our DFT code", "energy_above_hull_meV_per_atom": 0, "magnetic_order": "none"}, "notes_on_the_results": {"notes": ["Charges from +3 to −3 were calculated, in a supercell of 48 atoms whose images lie 11.6 Å apart. There, at one mean-value k-point, away from Γ, VASP relaxed 26 defect structures with PBEsol, and then, with r²SCAN+rVV10, the best at each charge that the defect held. A relaxation stops, often at its first step in the second functional, once it is predicted to gain under 4 meV more in the first or 8 meV in the second, and that gain is counted. One that runs out of steps may have up to 50 meV left. The size correction (after Kumagai and Oba) uses a static permittivity of 12.0 to 12.4 by axis, from our DFT code's perturbation theory with r²SCAN. That functional gives this crystal a direct gap of only 0.48 eV, so the permittivity is a rough one, from a coarse k-mesh that avoids the points of high symmetry.", "VASP then ran HSE06 on five of the defect's structures and on the perfect cell, with the atoms held. Those are the states that were stable in r²SCAN or might become so, and the hybrid hasn't tested any other charge. The valence-band top is the perfect cell's highest level, moved by HSE06's own step from its k-point to the true top, and the gap of 1.0 eV is HSE06's by our DFT code. These values leave out spin–orbit coupling, which narrows the ground state's gap by 0.18 eV. The step from the perfect cell's highest filled level to the valence-band top is 0.42 eV, by two HSE06 runs in our DFT code on r²SCAN+rVV10's structures: the perfect supercell at its one k-point, and the crystal's own cell on a k-mesh. Having only one k-point shifts that level, usually downwards through the exact exchange, and counting the step from it cancels that error.", "As the Fermi level rises through the gap, the defect's charge goes from +1 to 0, then −1. (+1/0) lies 0.23 eV above the valence-band top and 0.80 eV below the conduction-band bottom. (0/−1) lies 0.52 eV above the valence-band top and 0.50 eV below the conduction-band bottom.", "Counting from the valence-band top, the study from r²SCAN+rVV10's energies, in the same gap, has (+1/0) at 0.33 eV; (0/−1) at 0.63 eV.", "At a charge of +1, it has 4 Te at 3.00 Å, where In had 4 Te at 2.81 Å. At a charge of 0, with one unpaired electron and 74% of the atoms' spin on two Te, it has 4 Te at 2.94 to 3.41 Å, where In had 4 Te at 2.81 Å, and lies 0.7 Å off the site. At a charge of −1, it has 3 Te at 2.93 to 2.97 Å and 1 In at 3.32 Å, where In had 4 Te at 2.81 Å, and lies 1.0 Å off the site.", "Not every starting structure settled in the search for a distortion that traps an electron at a charge of +1, so a lower state at a charge of 0 may have been missed."]}, "run_times": {"this_property": ["Our DFT code, r²SCAN single point, 2 runs (8 atoms): 7 s (36 k-points) and 10 s (144 k-points) on 4 vCPUs (AMD EPYC).", "Our DFT code, r²SCAN single point with band energies, 3 runs (8 atoms): from 9 s (75 k-points, bands at 4 k-points) to 18 s (5×5×5 k-mesh, bands at 61 k-points) on 4 vCPUs (AMD EPYC), summing to 38 s.", "Our DFT code, HSE06 single point with band energies (8 atoms, 75 k-points, bands at 1 k-point): 62 s on 16 vCPUs (AMD EPYC).", "Our DFT code, r²SCAN DFPT permittivity and Born charges with their ground state (8 atoms, 32 k-points): 6.4 min on 4 vCPUs (AMD EPYC).", "Our DFT code, r²SCAN DFPT Γ-point phonons with their ground state (8 atoms, 32 k-points): 18 min on 4 vCPUs (AMD EPYC).", "pydefect, finite-size charge corrections, 31 runs: 2 to 3 s each on 4 vCPUs (AMD EPYC), summing to 67 s.", "Our DFT code, HSE06 single point of the perfect supercell for the step to the valence-band top (48 atoms, 1 k-point): 17 s on 16 vCPUs (Intel Xeon).", "Our DFT code, HSE06 single point with band edges for the step to the valence-band top (8 atoms, 100 k-points): 18 s on 16 vCPUs (Intel Xeon).", "Its runs, timed or not, include those on the perfect crystal, and the semilocal search for the defect's structures."]}}